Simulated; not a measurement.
{"material": "amorphous SiO₂/largely crystalline HfO₂ with an oxide layer of C", "family": "dipole layers between amorphous silica and largely crystalline hafnia", "design": {"dopant": "C", "codopant": null, "share": 50}, "added_cations_1e14_per_cm2": {"C": 7.26}, "method": "Learned potentials made this structure. NEP89 quenched the two films, and PET-MAD relaxed them, and then, with every mass set to 25 u, melted the middle of the stack at 5000 K, held it at 3200 K for 4.5 ps, cooled it to 1400 K in 9 ps and then to 100 K, and relaxed it. r²SCAN at 500 eV (PAW, Γ point, dipole correction) then relaxed it for up to 12 steps, towards 0.12 eV/Å. Atoms tagged 0 stayed where the potentials put them, and those tagged 2 moved as one body. The undoped stacks' and crystalline oxides' values were calculated beforehand in the DFT code, with the same PAW files. A threshold shift is the vacuum step of a blank, which is the same stack with a layer of HfO₂, less this stack's. In trials with C alone, no chain of bonds joined the silica to the hafnia in 12 of 16 cells. The shift of such a cell is that of two separate faces with the oxide between them, and not of a bonded gate stack. About half of the carbon was free CO₂.", "check_against_measurements": "This method missed its check: for six elements, differences between mean shifts were 0.32 V off, where 0.25 was allowed and predicting no change gives 0.44. That supports a large change's direction, and not its size. The other quantities are unchecked. No measured shift was compared for C.", "limits": "There is no silicon channel, gate metal or fixed charge, and the layer was put at the interface by hand. The potentials have no explicit long-range electrostatics. PET-MAD's energies favour large dipoles more than r²SCAN's do, so it probably exaggerates differences between layers. The slab's free faces can set its gap. The melt's height is fixed by an assumed volume for each oxide, which the added thickness mostly repeats.", "note": "This is one small glass. Its step scatters from glass to glass by 0.6 to 1.2 V, depending on the layer, so only the mean of many is a prediction. A state's shares are as the DFT code divides it among the atoms, and another division would give other shares.", "zero_of_the_shifts": "The blank only adds HfO₂ to HfO₂, which should shift nothing, yet its vacuum step lies 0.26 ± 0.05 V from that of the stack with no layer, for an unknown cause. So the zero of these shifts is unsure by about that much, and those from the blank were mostly more negative than the measured ones.", "r2SCAN": {"vacuum_step_hafnia_less_silica_eV": 2.466, "slab_gap_eV": 1.478, "highest_filled_state_shares": {"Si": 0.0, "O": 0.95, "Hf": 0.05, "C": 0.0}, "lowest_empty_state_shares": {"Si": 0.04, "O": 0.47, "Hf": 0.0, "C": 0.49}, "threshold_shift_V": -4.159, "largest_force_left_eV_per_angstrom": 0.797, "dopants": {"C": {"effective_coordination_number": 2.3, "oxygen_bond_angstrom": 1.205, "share_of_its_oxygens_on_Si": 0.26, "share_of_its_oxygens_on_Hf": 0.32}}, "Si_O_Si_bridges": 46, "oxygens_on_one_Si": 5, "O_O_bonds": 0}, "structure_from_the_learned_potentials": {"cell_angstrom": [10.5, 10.5, 30.0], "elements": "Si O O O O O Si O O O O O Si Si O Si O O O Si O O O Si O Si Si Si O O Si Si O Si Si Si O O O Si Si O Si O O Si O O O O O Si O Si O O O O Si O Si O Si O O O O O O O O O O O O O O O Hf Hf O O O O O Hf Hf Hf Hf O O O O O O O Hf O Hf Hf O Hf O Hf Hf O O O O O Hf O O O O O O Hf O O O Hf O O Hf Hf O Hf O O Hf O Hf Hf O Hf O O O O O O Hf Hf O C O O O C O C O O O O C C O O C O O O O C O C", "tags": "110111110011111110000100100001110110001000001000001010101010001011100111111222121221212111212211212222212221112112122112121111122212212211122211111111111111111111111111", "positions_angstrom": [[10.029, 1.944, 11.571], [1.043, 5.509, 12.738], [5.498, 1.942, 7.597], [5.236, 7.678, 11.757], [8.519, 1.464, 11.93], [3.665, 7.928, 9.679], [2.546, 6.879, 9.191], [2.202, 9.633, 13.573], [8.62, 5.064, 6.498], [3.021, 6.167, 7.804], [3.346, 1.244, 12.172], [7.781, 3.492, 10.565], [5.008, 8.496, 10.374], [7.287, 2.541, 11.795], [3.935, 5.538, 12.462], [7.448, 4.714, 14.055], [6.427, 5.895, 13.509], [2.45, 4.68, 5.595], [6.457, 4.384, 7.826], [3.416, 8.642, 6.059], [3.221, 0.674, 7.237], [8.207, 5.768, 9.074], [1.993, 8.897, 6.855], [6.089, 3.212, 6.775], [9.066, 5.016, 13.896], [8.752, 9.887, 7.12], [2.376, 6.126, 6.289], [6.188, 8.374, 7.61], [5.011, 3.895, 5.772], [3.865, 1.678, 9.72], [2.426, 5.995, 12.049], [4.545, 1.07, 11.045], [9.232, 0.253, 5.82], [7.839, 5.123, 10.495], [10.004, 4.937, 12.569], [0.744, 7.982, 7.381], [3.233, 3.182, 7.59], [9.786, 8.64, 7.292], [1.115, 7.595, 8.917], [7.53, 5.58, 7.614], [8.826, 3.444, 6.399], [0.48, 1.343, 7.438], [0.002, 1.269, 5.878], [3.533, 9.895, 5.028], [2.295, 5.879, 10.456], [3.462, 3.5, 5.991], [7.404, 2.807, 5.927], [4.726, 8.61, 6.992], [8.807, 0.345, 8.439], [3.287, 2.171, 5.084], [9.876, 8.967, 11.181], [3.953, 1.818, 8.139], [0.615, 1.03, 12.394], [2.821, 0.724, 5.631], [6.324, 5.526, 10.961], [9.991, 2.781, 5.471], [5.876, 1.827, 11.485], [9.069, 2.975, 7.941], [5.484, 6.141, 12.212], [6.768, 6.92, 7.192], [9.789, 1.638, 8.498], [0.836, 6.633, 6.451], [2.039, 0.377, 12.403], [7.237, 9.408, 6.946], [4.81, 10.016, 10.854], [10.359, 1.818, 10.001], [10.291, 3.417, 12.125], [3.229, 7.18, 5.378], [1.272, 0.677, 5.117], [9.076, 5.649, 11.434], [7.117, 3.409, 13.135], [6.157, 8.466, 9.236], [1.047, 5.449, 21.081], [9.036, 5.43, 21.293], [9.007, 1.836, 21.31], [10.137, 5.387, 24.923], [2.08, 5.393, 24.962], [7.648, 3.645, 23.154], [2.476, 1.698, 19.598], [0.932, 0.138, 24.542], [10.465, 8.869, 15.815], [10.174, 3.637, 22.965], [2.081, 8.886, 24.962], [6.626, 7.176, 19.305], [4.881, 5.399, 24.904], [10.402, 0.106, 20.807], [3.512, 8.892, 23.427], [0.033, 3.627, 20.856], [2.51, 5.523, 19.64], [3.769, 8.885, 21.311], [4.883, 1.898, 24.905], [1.054, 8.878, 21.095], [10.174, 7.139, 22.966], [4.923, 7.144, 22.945], [1.033, 1.794, 21.082], [9.072, 0.113, 19.311], [8.765, 5.395, 23.45], [6.696, 3.636, 19.395], [8.764, 1.895, 23.449], [0.932, 7.14, 24.544], [7.65, 7.147, 23.154], [6.173, 0.147, 24.537], [4.882, 8.896, 24.901], [2.534, 8.871, 19.672], [0.933, 3.638, 24.544], [2.394, 0.139, 23.144], [4.922, 3.642, 22.949], [2.373, 7.124, 15.638], [9.078, 7.214, 19.327], [3.772, 5.368, 21.276], [6.174, 3.646, 24.537], [9.193, 3.601, 19.426], [6.309, 8.913, 21.112], [7.322, 5.397, 24.967], [6.334, 1.887, 21.095], [2.396, 3.642, 23.147], [10.137, 8.895, 24.921], [7.769, 8.906, 19.684], [6.807, 8.569, 16.448], [2.083, 1.888, 24.962], [3.789, 1.974, 21.165], [6.174, 7.146, 24.534], [6.325, 5.416, 21.091], [3.828, 7.191, 19.354], [5.215, 7.148, 20.808], [7.829, 5.418, 19.593], [1.33, 0.069, 19.24], [3.513, 1.891, 23.43], [7.324, 1.898, 24.972], [7.646, 0.148, 23.155], [5.281, 3.667, 20.842], [7.321, 8.898, 24.968], [3.512, 5.394, 23.429], [5.222, 0.155, 20.787], [2.393, 7.142, 23.142], [8.764, 8.897, 23.448], [9.0, 8.901, 21.313], [7.802, 2.911, 17.044], [4.149, 4.068, 19.103], [4.921, 0.145, 22.948], [10.141, 1.889, 24.918], [10.172, 0.135, 22.963], [10.415, 7.146, 20.808], [7.836, 1.923, 19.629], [7.922, 5.133, 17.485], [7.666, 4.103, 16.795], [5.054, 8.374, 14.942], [1.343, 7.169, 19.24], [5.79, 0.855, 14.991], [2.54, 7.949, 16.422], [7.63, 9.027, 11.75], [3.452, 3.754, 17.994], [7.07, 4.452, 15.575], [1.615, 3.61, 19.505], [2.899, 4.744, 17.462], [8.984, 7.939, 14.291], [4.648, 1.051, 15.039], [2.229, 8.797, 12.56], [2.725, 8.796, 17.2], [3.822, 0.056, 19.349], [9.715, 8.395, 15.071], [6.628, 0.154, 19.272], [2.076, 9.442, 11.437], [3.309, 2.521, 17.74], [2.411, 7.576, 12.697], [5.935, 8.468, 15.695], [3.501, 1.223, 15.054], [8.75, 8.995, 11.462]]}, "structure_after_r2SCAN": {"cell_angstrom": [10.5, 10.5, 30.0], "elements": "Si O O O O O Si O O O O O Si Si O Si O O O Si O O O Si O Si Si Si O O Si Si O Si Si Si O O O Si Si O Si O O Si O O O O O Si O Si O O O O Si O Si O Si O O O O O O O O O O O O O O O Hf Hf O O O O O Hf Hf Hf Hf O O O O O O O Hf O Hf Hf O Hf O Hf Hf O O O O O Hf O O O O O O Hf O O O Hf O O Hf Hf O Hf O O Hf O Hf Hf O Hf O O O O O O Hf Hf O C O O O C O C O O O O C C O O C O O O O C O C", "tags": "110111110011111110000100100001110110001000001000001010101010001011100111111222121221212111212211212222212221112112122112121111122212212211122211111111111111111111111111", "positions_angstrom": [[10.088, 1.904, 11.567], [1.056, 5.503, 12.712], [5.498, 1.942, 7.597], [5.263, 7.608, 11.7], [8.556, 1.418, 11.836], [3.662, 7.97, 9.634], [2.549, 6.896, 9.199], [2.27, 9.585, 13.763], [8.62, 5.064, 6.498], [3.021, 6.167, 7.804], [3.441, 1.252, 12.251], [7.824, 3.438, 10.413], [5.007, 8.482, 10.368], [7.334, 2.493, 11.652], [3.956, 5.5, 12.433], [7.46, 4.638, 13.985], [6.456, 5.845, 13.464], [2.45, 4.68, 5.595], [6.457, 4.384, 7.826], [3.416, 8.642, 6.059], [3.221, 0.674, 7.237], [8.221, 5.773, 9.055], [1.993, 8.897, 6.855], [6.089, 3.212, 6.775], [9.071, 4.989, 13.87], [8.752, 9.887, 7.12], [2.376, 6.126, 6.289], [6.188, 8.374, 7.61], [5.011, 3.895, 5.772], [3.842, 1.612, 9.71], [2.449, 6.027, 12.088], [4.544, 1.035, 11.051], [9.232, 0.253, 5.82], [7.868, 5.071, 10.462], [10.026, 4.905, 12.568], [0.744, 7.982, 7.381], [3.233, 3.182, 7.59], [9.786, 8.64, 7.292], [1.113, 7.599, 8.912], [7.53, 5.58, 7.614], [8.826, 3.444, 6.399], [0.48, 1.343, 7.438], [0.002, 1.269, 5.878], [3.533, 9.895, 5.028], [2.323, 5.933, 10.48], [3.462, 3.5, 5.991], [7.404, 2.807, 5.927], [4.726, 8.61, 6.992], [8.807, 0.345, 8.439], [3.287, 2.171, 5.084], [9.857, 8.783, 11.95], [3.953, 1.818, 8.139], [0.653, 1.002, 12.401], [2.821, 0.724, 5.631], [6.346, 5.456, 10.923], [9.991, 2.781, 5.471], [5.916, 1.794, 11.354], [9.069, 2.975, 7.941], [5.509, 6.075, 12.183], [6.768, 6.92, 7.192], [9.789, 1.638, 8.498], [0.836, 6.633, 6.451], [2.12, 0.5, 12.779], [7.237, 9.408, 6.946], [4.84, 9.986, 10.882], [10.402, 1.805, 9.98], [10.315, 3.385, 12.112], [3.229, 7.18, 5.378], [1.272, 0.677, 5.117], [9.099, 5.581, 11.401], [7.173, 3.423, 12.929], [6.162, 8.473, 9.229], [1.119, 5.865, 20.687], [9.1, 5.857, 20.922], [9.092, 2.246, 20.917], [10.204, 5.794, 24.548], [2.147, 5.799, 24.587], [7.715, 4.051, 22.779], [2.526, 2.143, 19.248], [0.999, 0.544, 24.168], [10.16, 9.205, 16.5], [10.242, 4.043, 22.59], [2.148, 9.293, 24.587], [6.655, 7.554, 18.894], [4.949, 5.805, 24.529], [10.453, 0.527, 20.434], [3.58, 9.298, 23.052], [0.076, 4.038, 20.494], [2.544, 5.907, 19.244], [3.844, 9.294, 20.92], [4.95, 2.305, 24.53], [1.113, 9.286, 20.715], [10.241, 7.545, 22.591], [4.99, 7.55, 22.57], [1.113, 2.215, 20.71], [9.11, 0.518, 18.937], [8.832, 5.801, 23.075], [6.681, 4.056, 19.037], [8.832, 2.301, 23.074], [1.0, 7.546, 24.169], [7.717, 7.553, 22.779], [6.24, 0.553, 24.162], [4.949, 9.303, 24.526], [2.582, 9.29, 19.33], [1.001, 4.045, 24.169], [2.461, 0.545, 22.769], [4.989, 4.048, 22.574], [1.863, 7.37, 15.637], [9.117, 7.584, 18.925], [3.837, 5.729, 20.835], [6.242, 4.052, 24.162], [9.203, 4.056, 19.1], [6.369, 9.3, 20.72], [7.389, 5.803, 24.592], [6.384, 2.286, 20.729], [2.464, 4.048, 22.772], [10.204, 9.302, 24.546], [7.813, 9.302, 19.309], [7.155, 9.233, 16.596], [2.151, 2.295, 24.587], [3.84, 2.371, 20.808], [6.242, 7.553, 24.159], [6.384, 5.818, 20.736], [3.866, 7.584, 18.967], [5.267, 7.543, 20.426], [7.868, 5.796, 19.278], [1.384, 0.505, 18.862], [3.581, 2.298, 23.055], [7.392, 2.304, 24.597], [7.714, 0.555, 22.78], [5.302, 4.052, 20.482], [7.389, 9.304, 24.593], [3.58, 5.8, 23.054], [5.269, 0.554, 20.423], [2.461, 7.548, 22.768], [8.832, 9.304, 23.073], [9.071, 9.294, 20.912], [7.86, 2.928, 17.097], [4.055, 4.15, 18.694], [4.988, 0.551, 22.574], [10.209, 2.295, 24.543], [10.24, 0.542, 22.588], [10.46, 7.557, 20.425], [7.862, 2.313, 19.258], [7.953, 5.222, 17.052], [7.702, 4.07, 16.656], [5.258, 8.709, 15.364], [1.389, 7.573, 18.827], [4.602, 1.409, 15.142], [2.263, 8.246, 16.277], [7.589, 9.07, 12.374], [3.43, 4.054, 17.505], [7.027, 4.062, 15.389], [1.579, 4.023, 19.058], [3.039, 5.137, 17.011], [9.164, 8.014, 14.78], [3.494, 1.488, 14.89], [2.298, 8.821, 12.688], [2.677, 9.183, 16.834], [3.865, 0.483, 18.966], [9.657, 8.596, 15.66], [6.655, 0.551, 18.898], [2.18, 9.531, 11.639], [3.169, 2.86, 17.114], [2.476, 7.582, 12.766], [6.192, 8.959, 16.006], [2.382, 1.451, 14.433], [8.724, 8.924, 12.178]]}, "run_times": ["melt and quench of 2 cells with the learned potential PET-MAD, 64 runs (168 atoms): 2,936 to 5,599 s each on 4 vCPUs (AMD EPYC).", "r²SCAN relaxation, 125 runs (168 atoms): 223 to 1,000 s each on 16 vCPUs (AMD EPYC, Intel Xeon).", "HSE06 single point, 3 runs (168 atoms): 396 to 629 s each on 16 vCPUs (AMD EPYC).", "r²SCAN relaxation (168 atoms): 431 s on 16 vCPUs (AMD EPYC)."]}